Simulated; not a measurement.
{"formula": "TaO2(OH)", "space_group": "P1", "property": "refractive index and optical absorption", "method": {"name": "r²SCAN by independent particles, moved to HSE06's gap, without excitons, local fields, phonons or spin–orbit coupling", "program": "dft", "known_error": "In our tests on 54 crystals with direct gaps over 1.2 eV, it missed the refractive index measured below the gap by 3% on average, while Abbe numbers were about a quarter too high, and absorption near the edge was often only half the measured."}, "notes": ["The onsets share the error of HSE06's gap. In our tests on 35 oxides of early transition metals to which it gave over 4 eV, HSE06's gap was always wider than the measured one, mostly an edge of absorption, by 1.0 eV on average.", "Coordinates of k are in the reciprocal axes of the conventional cell.", "The remaining notes are on the crystal's structure and ground state.", "In a wide-gap oxide of Ti, V, Nb, Ta, Mo or W, the gap in r²SCAN is typically 0 to 15% below the measured edge of absorption, by our tests."], "caution": "The crystal's structure or ground state is in some doubt; see the notes after the results.", "values": {"refractive_index_at_long_wavelengths": 2.02, "electronic_permittivity": 4.09, "refractive_index_at_589_nm": 2.07, "refractive_index_at_589_nm_by_polarisation": {"at 55° from a": 2.02, "at 17° from c": 2.08, "at 31° from b": 2.13}, "birefringence_at_long_wavelengths": 0.097, "birefringence_at_589_nm": 0.111, "abbe_number": 27, "onset_of_direct_absorption_at_1_per_μm_eV": 4.65, "onset_above_band_gap_eV": 0.35, "onset_of_direct_absorption_at_10_per_μm_eV": 5.16, "direct_absorption_at_589_nm_per_μm": 0, "efficiency_of_an_ideal_solar_cell_0.5_μm_thick_by_direct_absorption_percent": 0.0}, "structure": {"cell": {"a": 6.598, "b": 6.62, "c": 6.621, "alpha": 109.03, "beta": 109.68, "gamma": 109.68}, "sites": [["Ta", "1a", 0, 0, 0], ["Ta", "1a", 0.0007, 0.4988, 0.4967], ["Ta", "1a", 0.5045, 0.015, 0.5019], ["Ta", "1a", 0.5345, 0.5463, 0.044], ["O", "1a", 0.0496, 0.3099, 0.2592], ["O", "1a", 0.195, 0.3994, 0.746], ["O", "1a", 0.2164, 0.994, 0.3026], ["O", "1a", 0.3466, 0.2198, 0.0443], ["O", "1a", 0.3456, 0.818, 0.6487], ["O", "1a", 0.4521, 0.7212, 0.2564], ["O", "1a", 0.6231, 0.3483, 0.7992], ["O", "1a", 0.6925, 0.8077, 0.992], ["O", "1a", 0.7049, 0.2229, 0.4154], ["O", "1a", 0.8237, 0.601, 0.302], ["O", "1a", 0.837, 0.0552, 0.7462], ["O", "1a", 0.9853, 0.7069, 0.7954], ["H", "1a", 0.0611, 0.2616, 0.7359], ["H", "1a", 0.4712, 0.2037, 0.1609], ["H", "1a", 0.4758, 0.8358, 0.7938], ["H", "1a", 0.7704, 0.4742, 0.8144]], "relaxed_in": "r²SCAN", "starting_structure": "a calculated one from the Alexandria database"}, "ground_state": {"method": "r²SCAN", "program": "dft", "energy_above_hull_meV_per_atom": 20, "magnetic_order": "none"}, "notes_on_the_results": {"notes": ["Every transition is moved up by 1.06 eV, which makes the least direct gap 4.38 eV, as in HSE06. The band gap in HSE06 is 4.30 eV, and without phonons nothing is absorbed between the two.", "The transition across r²SCAN's least direct gap, at the zone-boundary point k = (−0.5, 0.5, 0.5), is forbidden or nearly so: its Kane energy 2|p|²/m is under 0.01 eV. The first transition at that point whose mean Kane energy is 1 eV or more lies 0.96 eV higher.", "Some polarisation reaches 1 per μm at 4.62 eV, and at 5.09 eV all of them do, a spread of 0.47 eV. The first polarisation lies at 33° from a and the last at 31° from c, 82° apart.", "Up to 11 eV, the mean ε₂, smoothed by 0.1 eV, has peaks of 5.9 at 5.9 eV and 5.8 at 6.9 eV.", "Spin–orbit coupling, which is left out, narrows the band gap by 0.08 eV, but hardly changes the least direct one.", "The remaining notes are on the crystal's structure and ground state.", "Learned potentials relaxed some other structures of this formula and put them higher, and DFT didn't calculate them, so one may still be lower."]}, "run_times": {"this_property": ["HSE06 single point with band energies (20 atoms, 3×3×3 k-mesh, bands at 9 k-points): 17 s on 16 vCPUs (AMD EPYC).", "r²SCAN single point with independent-particle optics (20 atoms, 96 k-points, 48-point k-mesh for the optics, 137 bands, k·p interpolation between the k-points): 24 s on 16 vCPUs (AMD EPYC).", "r²SCAN single point with independent-particle optics (20 atoms, 96 k-points, 1 k-point for the optics, 50 empty bands): 26 s on 16 vCPUs (Intel Xeon).", "Together these used 18 vCPU-minutes."]}}